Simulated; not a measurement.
{"property": "capture of carriers at a defect's level", "host": "α-quartz SiO₂", "formula": "SiO2", "space_group": "P3_221", "defect": "C on a site of Si next to S on a site of O", "symbol": "C_Si–S_O", "level": "(+2/+1)", "method": "Every value is calculated by DFT, and not measured, in our plane-wave PAW DFT code. Each is under its method's name: the screened hybrid HSE06; DD-r²SCAN, which is r²SCAN with a share of 1/ε∞ = 0.417 of unscreened exact exchange; the middle-range hybrid HISS; or plain r²SCAN, whose gap is too narrow. The cell has 144 sites, on r²SCAN's lattice, with one mean-value k-point and smooth cutoffs centred on 510 eV (HSE06 and HISS) and 540 eV (DD-r²SCAN and r²SCAN). Each charge's start came from a search of many sites, shapes and spins in r²SCAN and HSE06, on an earlier build. HSE06 relaxed those starts. To find two states that a downhill path joins, one charge's structure is then given the other charge and relaxed. Each method relaxed both states at those spins, and followed each along the line through the minima, with closed shells kept unpolarised. Lower electronic states were searched for at both minima's structures, and not at the other points. The points take a looser SCF tolerance than the default, which moved a test's energy by under 0.2 meV. Where the carrier leaves its orbital on the defect, the difference of the two curves is extended as a straight line. Levels have Kumagai and Oba's correction (Phys. Rev. B 89, 195205), and count from that method's own band edges. The ions beyond the cell are added, as a second vibration that a point charge displaces, to the relaxation energies, Huang–Rhys factors, light, barriers and cross-sections. Cross-sections follow Alkauskas, Yan and Van de Walle (Phys. Rev. B 90, 075202), on each method's anharmonic curves. All take HSE06's electron–phonon coupling with the bands within 26 meV of the edge, uncorrected for the cell's charge, and a point charge's Sommerfeld factor at HSE06's harmonic mean mass. That analysis is by our own code. There is no spin–orbit coupling, dispersion term, vibrational entropy or narrowing of the gap by vibrations.", "lab_check": {"result": "This kind missed most of the marks that were set before it was compared with measurements. Only its levels passed. The figures are HSE06's, mostly for Si, Ge and GaN, and no gate oxide or silicon nitride was checked.", "levels": "Passed in HSE06 and DD-r²SCAN, and missed in the other two. 55 of 57 were found, and missed by 0.13 eV on average (10% of the gap), and by up to 0.67. DD-r²SCAN's missed by 0.13, HISS's by 0.18 and r²SCAN's by 0.28. Differences within a host missed by 0.14 eV, which is 90% of their mean size, though those over 0.2 eV had the right sign in 93% of pairs. The only three in oxides (Ga₂O₃ and ZnO) were all about 0.4 eV too shallow (34 to 71% of their depth). HSE06's gaps of GaN and AlN are 8% too narrow, and the other hybrids' 5 to 16% too wide. Oxides' gaps may be further off.", "relaxation_energies": "Missed. 20 were too large by 0.17 eV on average (53% of the measured mean), as an offset and not a factor, and the other hybrids' were larger still. In GaN about 0.07 eV of that comes from how the measured ones are defined. Changes within a host were good to 28%, and those over 0.1 eV had the right sign in 96% of pairs. Ten phonon energies were 37% too low, largely as they leave out the ions beyond the cell.", "light": "Missed. All 16 energies were too low, by 0.45 eV on average (17%; DD-r²SCAN's missed by 12% and HISS's by 11%) and by up to 1.3 in ZnO, though changes over 0.2 eV within a host all had the right sign. Ten widths in GaN were within 11% on average, but their order was unreliable.", "cross_sections": "Missed badly. 30 of 44 got a value. The 16 that release under three times their relaxation energy were off by a median factor of 10, and by up to 10⁵. The other 14 were off by a median factor of about 6,000, and by up to 10¹⁰ or more, nearly all too low, as were all 7 at attractive centres.", "barriers": "Missed. The cross-sections' own had a value for only 11, which missed by 0.02 eV on average, or as much as their size. Of the 16 classical barriers on the curves, 8 were under 0.1 eV, and the rest were 0.12 to 2.3 eV. So a high barrier or a small cross-section here doesn't show that the real capture is slow."}, "known_error": "A random sample, of 69 levels of 25 defects, was repeated in HSE06 in a cell about twice as large, at one k-point. In gaps over 2 eV the levels moved by 0.3% of the gap on average, the relaxation energies by 1.5% of their mean and the barriers by 5% of theirs. In narrower gaps those were 1.3%, 7% and 27%, the last mostly in a few cases. Cross-sections typically moved under twofold, but at worst by over 10⁵ (in Ge). By the later, fuller set of those repeats, about one in nine distances between the minima, and one in seven Huang–Rhys factors, moved by 10% or more. Searching 26 crossings in all coordinates changed their barriers by about 20% of their mean, and lowered 5 by over 0.1 eV. In a small cell, VASP's HSE06 repeated 172 sums of the two relaxation energies to 0.3% of their mean in the wider gaps, and to 0.5% in the narrower. In one more it ended in another electronic state, and was 55% higher. A barrier that rests on an extended curve is rough. Searching 61 defects again, with three times the random moves, found a lower state at 7 of their 183 stable charges (4%).", "definitions": "Q is the mass-weighted distance along the straight line from the higher charge's minimum (x = 0) to the lower's (x = 1). A charge's relaxation energy is its energy at the other's structure above its own minimum. Its phonon energy is from the cell's curvature along Q about that minimum, and its Huang–Rhys factor counts the phonons in its relaxation. A barrier on the curves is the least classical energy at which the two states meet, with the carrier at its band's edge. Tunnelling or a crossing off the line can make a real activation energy far lower, and a repulsive centre's field adds to it. Marcus's is (released − λ)²/4λ, for the mean relaxation energy λ, where the two are within twofold. A capture is inverted if it releases more than the final charge's relaxation energy. Light's energies are vertical ones, between the level and that band's edge. They're given where they lie in the gap and both charges keep the carrier on the defect, and don't show that it glows. A width is at half height, for a Gaussian. It takes one vibration along the line for all those in the cell, and so is narrower than they would give wherever soft and stiff ones both take part. A cross-section is for direct capture by many phonons alone, into one final structure, and is the coefficient over √(3kT/m), with the density-of-states mass. It leaves out capture through excited or hydrogen-like states, other vibrations, Auger capture and light, so a real one can be far larger. The carrier is taken to be in its band, though many oxides trap holes by themselves. A host's atom between the sites, with an empty site beside it, has sometimes just swung aside by about 1 Å, with its bonds whole. A small v is a vacancy.", "notes_with_values_in_HSE06_unless_they_name_another_method": ["Some of these results are doubtful; see the notes after them."], "band_gap_eV": {"HSE06": 7.82, "DD-r²SCAN": 10.58, "HISS": 8.97, "r²SCAN": 6.61}, "level_above_valence_band_eV": {"HSE06": 2.31, "DD-r²SCAN": 3.76, "HISS": 3.02, "r²SCAN": 1.27}, "distance_between_the_minima_u½Å": {"HSE06": 5.68, "DD-r²SCAN": 7.85, "HISS": 7.21, "r²SCAN": 5.8}, "longest_move_of_an_atom_Å": {"HSE06": 0.74, "DD-r²SCAN": 0.94, "HISS": 0.9, "r²SCAN": 0.75}, "part_of_each_relaxation_energy_from_ions_beyond_the_cell_eV": 0.33, "states": [{"charge": 2, "net_spin_μB": 0, "structure_in_HSE06": "One S lies between the sites, with 1 O at 1.59 Å, 1 C at 1.83 Å and 1 Si at 2.52 Å. One C lies 0.69 Å from a 4-fold site of Si, with 2 O at 1.25 Å and 1 S at 1.83 Å. A 2-fold site of O is empty, 1.02 Å from the S and 1.92 Å from the C. Those two atoms are 1.83 Å apart.", "relaxation_energy_eV": {"HSE06": 3.1, "DD-r²SCAN": 4.72, "HISS": 4.37, "r²SCAN": 2.53}, "phonon_energy_meV": {"HSE06": 38, "DD-r²SCAN": 46, "HISS": 45, "r²SCAN": 37}, "Huang_Rhys_factor": {"HSE06": 75.0, "DD-r²SCAN": 99.0, "HISS": 93.0, "r²SCAN": 62.0}}, {"charge": 1, "net_spin_μB": 1, "structure_in_HSE06": "One S lies 0.68 Å from a 2-fold site of O, with 1 C at 1.77 Å, 1 Si at 2.22 Å and 3 O at 2.26 to 2.70 Å. One C lies 0.57 Å from a 4-fold site of Si, with 2 O at 1.26 to 1.27 Å and 1 S at 1.77 Å. Those two atoms are 1.77 Å apart.", "relaxation_energy_eV": {"HSE06": 1.93, "DD-r²SCAN": 2.2, "HISS": 1.97, "r²SCAN": 1.97}, "phonon_energy_meV": {"HSE06": 21, "DD-r²SCAN": 21, "HISS": 19, "r²SCAN": 21}, "Huang_Rhys_factor": {"HSE06": 77.0, "DD-r²SCAN": 91.0, "HISS": 88.0, "r²SCAN": 80.0}}], "electron_capture": {"reaction": "C_Si–S_O(+2) + e⁻ → C_Si–S_O(+1)", "centre": "attractive", "energy_released_eV": {"HSE06": 5.51, "DD-r²SCAN": 6.82, "HISS": 5.95, "r²SCAN": 5.34}, "barrier_on_the_curves_eV": {"HSE06": "not found, as the level stops moving", "DD-r²SCAN": "not found, as the level stops moving", "HISS": "not found, as the level stops moving", "r²SCAN": "not found, as the level stops moving"}, "Marcus's_barrier_eV": {"HSE06": 0.89, "r²SCAN": 1.06}, "emitted_light_eV": {"HSE06": 3.58, "DD-r²SCAN": 4.62, "HISS": 3.98, "r²SCAN": 3.36}, "its_width_at_0_K_eV": {"HSE06": 0.54, "DD-r²SCAN": 0.52, "HISS": 0.52, "r²SCAN": 0.56}, "no_cross_section": "The curves give none."}, "hole_capture": {"reaction": "C_Si–S_O(+1) + h⁺ → C_Si–S_O(+2)", "centre": "repulsive", "energy_released_eV": {"HSE06": 2.31, "DD-r²SCAN": 3.76, "HISS": 3.02, "r²SCAN": 1.27}, "barrier_on_the_curves_eV": {"HSE06": 0.07}, "Marcus's_barrier_eV": {"HSE06": 0.0, "r²SCAN": 0.11}, "absorbed_light_that_frees_the_carrier_eV": {"HSE06": 4.24, "DD-r²SCAN": 5.96, "HISS": 5.0, "r²SCAN": 3.24}, "doubts_on_the_cross_section": "In HSE06 and DD-r²SCAN the curves cross close to the minimum at which the coupling was taken, where a coupling that is linear in the move vanishes, so the cross-section may be off tenfold or more, mostly by being too small. A point charge overstates the repulsion of so heavy or weakly screened a carrier.", "direct_multiphonon_cross_section_at_300_K_cm²": {"HSE06": "under 1e-24", "DD-r²SCAN": "under 1e-24", "HISS": "under 1e-24", "r²SCAN": "under 1e-24"}, "in_HSE06": {"coupling_eV_per_u½Å": 0.015, "coupling_taken_at": "C_Si–S_O(+1)", "Sommerfeld_factor_at_300_K": 4.2e-10}}, "agreement_between_methods": {"the_level_lies": {"in the gap's lower half": "HSE06, DD-r²SCAN, HISS and r²SCAN"}, "the_electron's_capture_is": {"inverted": "HSE06, DD-r²SCAN, HISS and r²SCAN"}, "the_hole's_capture_is": {"not inverted": "HSE06, DD-r²SCAN, HISS and r²SCAN"}, "range_of_λ_among_the_hybrids_as_percent_of_its_mean": 31}, "atoms_in_HSE06": {"orbital_that_takes_the_carrier": "By Löwdin's projections at x = 0.43 and one k-point, which can make like atoms differ, it has 44% on S1 (mostly p), 29% on O3 (mostly p), 6% on C1 (mostly p) and 5% on Si1 (mostly p), and 0% on the half of the atoms that is furthest from the defect.", "bonds_and_near_distances_that_change_most_Å_from_+2_to_+1": ["O3–S1 1.590 → 2.265", "Si1–S1 2.515 → 2.217", "Si4–O3 1.733 → 1.635", "S1–C1 1.826 → 1.767", "Si3–O1 1.759 → 1.718", "Si2–O2 1.768 → 1.731"], "columns": "atom | place at x = 0, in Å from the defect's middle | move to x = 1, in Å | moments at x = 0 and 1, in μB | Bader charges likewise", "nearest_atoms": ["S1 | -0.09 -0.73 -0.14 | -0.24 0.10 0.26 | 0.00 0.33 | 0.75 -0.18", "C1 | 0.70 0.89 -0.39 | -0.14 -0.09 0.01 | 0.00 0.01 | 1.72 1.64", "O1 | 0.27 1.72 -1.21 | -0.17 0.03 0.14 | 0.00 0.00 | -1.36 -1.40", "O2 | 1.78 1.07 0.21 | -0.03 -0.17 -0.16 | 0.00 0.00 | -1.35 -1.38", "O3 | -0.05 -1.13 -1.68 | 0.48 0.44 -0.34 | 0.00 0.52 | -1.39 -1.13", "Si1 | -2.19 -0.03 1.04 | 0.00 0.10 0.05 | 0.00 0.04 | 3.22 3.24", "Si2 | 2.89 0.23 1.31 | -0.07 -0.04 -0.09 | 0.00 0.00 | 3.34 3.34", "Si3 | -0.92 2.29 -2.38 | -0.03 -0.01 0.05 | 0.00 0.00 | 3.35 3.35", "Si4 | 1.25 -2.04 -2.40 | 0.14 0.10 -0.09 | 0.00 0.03 | 3.34 3.33", "O4 | 2.08 -1.11 -3.38 | 0.27 -0.20 -0.24 | 0.00 0.04 | -1.67 -1.66"]}, "curves_in_HSE06": {"columns": "x | Q in u½Å | the cell's energy in eV above its own minimum, of C_Si–S_O(+2) | of C_Si–S_O(+1). Brackets mark a point that the curve leaves out, as one charge's electrons are changing their state there or before it, and a dash one that wasn't obtained.", "points": ["-0.66 | -3.77 | 2.524 | (4.896)", "-0.47 | -2.69 | 1.374 | (3.644)", "-0.31 | -1.77 | 0.604 | 2.728", "-0.17 | -0.94 | 0.166 | 2.102", "0.00 | 0.00 | 0.000 | 1.597", "0.14 | 0.81 | 0.109 | 1.234", "0.29 | 1.62 | 0.400 | 0.886", "0.43 | 2.43 | 0.812 | 0.572", "0.57 | 3.24 | 1.291 | 0.321", "0.71 | 4.05 | 1.796 | 0.142", "0.86 | 4.87 | 2.294 | 0.036", "1.00 | 5.68 | 2.771 | 0.000", "1.28 | 7.29 | 3.640 | 0.149", "1.56 | 8.88 | (4.491) | 0.628", "1.82 | 10.34 | (5.445) | 1.425", "2.08 | 11.81 | – | 2.622"]}, "host_crystal": {"primitive_cell_Å": ["4.9192 0.0000 0.0000", "-2.4596 4.2602 0.0000", "0.0000 0.0000 5.4160"], "supercell_matrix": [[-2, 1, 0], [-2, -3, 0], [2, 1, 2]], "nearest_image_Å": 13, "means_over_directions_in_r²SCAN": {"optical_permittivity": 2.4, "static_permittivity": 4.5, "mean_longitudinal_optical_phonon_meV": 124}, "masses_of_one_band_and_valley_in_HSE06": {"electron": {"density_of_states": 0.49, "harmonic_mean": 0.49}, "hole": {"density_of_states": 4.2, "harmonic_mean": 3.0}}}, "notes_on_the_results": {"notes_with_values_in_HSE06_unless_they_name_another_method": ["In C_Si–S_O(+2), S has left its site.", "The search for starts, in HSE06 or r²SCAN, met a state well under its own lowest C_Si–S_O(+2), at this charge or another, in which the host had rearranged further or another defect had formed. That state wasn't taken as a start.", "At the other charge's structure C_Si–S_O(+2) has a lower electronic state than the one whose values are given: by 0.14 eV in HSE06 (net spin 0 μB), 1.52 eV in DD-r²SCAN (net spin 0 μB), 1.01 eV in HISS (net spin 0 μB) and 0.08 eV in r²SCAN (net spin 0 μB).", "This C_Si–S_O(+1) lies 0.99 eV above the lowest that was found at that charge, and so is metastable. The level between the two charges' lowest states is at 1.32 eV from the valence band's edge.", "In HSE06, DD-r²SCAN, HISS and r²SCAN the level stops moving along the line before it reaches the conduction band. An excited state, which an extended curve may follow, or other motions could still take it there, so this doesn't show that electrons are captured slowly.", "In HSE06, DD-r²SCAN, HISS and r²SCAN the carrier moves to other atoms on the way to the conduction band, and the curves follow it. Its first orbital might still reach the band.", "In HSE06, DD-r²SCAN, HISS and r²SCAN an atom moves by over 0.6 Å, so one straight vibration describes the change only roughly.", "A level that involves a strongly relaxed state can depend on the cell. "]}, "run_times": ["HSE06 relaxation and search for lower electronic states in our DFT code, 4 runs (144 atoms): 18 to 34 s each on one H100.", "HSE06 in our DFT code: both charges' relaxations, the points of both curves, and the searches for lower electronic states (144 atoms): 187 s on one H100.", "HSE06 relaxation of the perfect supercell, and band edges in the primitive cell, in our DFT code (144 atoms): 15 s on one H200.", "HSE06 electron–phonon couplings with the band edges in our DFT code (144 atoms): 118 s on one H100.", "DD-r²SCAN in our DFT code: both charges' relaxations, the points of both curves, and the searches for lower electronic states (144 atoms): 347 s on one H100.", "DD-r²SCAN relaxation of the perfect supercell, and band edges in the primitive cell, in our DFT code (144 atoms): 14 s on one H200.", "HISS in our DFT code: both charges' relaxations, the points of both curves, and the searches for lower electronic states (144 atoms): 280 s on one H100.", "HISS relaxation of the perfect supercell, and band edges in the primitive cell, in our DFT code (144 atoms): 24 s on one H200.", "r²SCAN in our DFT code: both charges' relaxations, the points of both curves, and the searches for lower electronic states (144 atoms): 710 s on 32 vCPUs (Intel Xeon 6975P-C).", "r²SCAN relaxation of the perfect supercell, and band edges in the primitive cell, in our DFT code (144 atoms): 10 s on 32 vCPUs (AMD EPYC)."]}